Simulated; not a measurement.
{"formula": "Ni2SbSe3", "space_group": "R-3m", "property": "orbital make-up of the electronic states", "method": {"name": "r²SCAN+rVV10, with Löwdin's projections of the states", "program": "our DFT code", "known_error": "In our tests on 61 crystals, our DFT code and VASP agreed within 0.05 eV on a centre and 1 point on a share nine times in ten, but another choice of orbitals often changes a share by 10 to 60% of itself, and typically moves a centre by 0.1 eV, or by 0.3 for an early metal's d and 0.7 for a metal's p."}, "notes": ["Our DFT code projects the states on free atoms' orbitals, made orthogonal by Löwdin's method, and our own script averages over energy, so counts and shares are approximate.", "A shell's centre is the mean energy of the middle 80% of its filled states, over all its element's atoms, and its marks are the means around their 10% and 90% points. Its count includes its share of the bonds, so a formally empty shell has one too.", "Energies are from the Fermi level, and states are counted down to −12 eV, or −17 for Sb 5s, Sb 5p and Se 4p. A shell may have gaps between its marks, so its centre is a mean and needn't be a level. Weight in a distant band can pull a mark far out, and the centre too.", "Densities of states are of both spins, and are converged to about 5%, except beside narrow peaks and in dips. Those at the Fermi level are averaged over about 0.1 eV, so beside a steep edge they take in its tail.", "The rest of the states lies in shells that aren't named, such as most elements' outer s, or in no orbital, as between the atoms. Most metals' empty p shells aren't projected on, so their neighbours' counts and shares take in part of that weight.", "These states are calculated without spin–orbit coupling, which would split Sb 5p and Se 4p."], "structure": {"cell": {"a": 6.958, "c": 16.687}, "sites": [["Ni", "3a", 0, 0, 0], ["Ni", "9e", 0.5, 0, 0], ["Sb", "6c", 0, 0, 0.2343], ["Se", "18h", 0.1655, 0.8345, 0.5918]], "relaxed_in": "r²SCAN+rVV10", "starting_structure": "a calculated one from the Alexandria database"}, "values": {"filled_shells": {"Ni 3d": {"electrons_per_atom": 8.7, "centre_eV": -2.78, "lower_mark_eV": -4.6, "upper_mark_eV": -1.6}, "Sb 5s": {"electrons_per_atom": 1.9, "centre_eV": -9.37, "lower_mark_eV": -10.1, "upper_mark_eV": -3.8}, "Sb 5p": {"electrons_per_atom": 3.1, "centre_eV": -3.1, "lower_mark_eV": -6.8, "upper_mark_eV": -0.4}, "Se 4p": {"electrons_per_atom": 4.4, "centre_eV": -3.94, "lower_mark_eV": -6.2, "upper_mark_eV": -1.4}}, "states_at_the_fermi_level_per_eV_per_atom": 0.46, "mean_states_per_eV_per_atom_in_ranges_from_the_fermi_level": {"−1.5 to 0 eV": 0.44, "−0.3 to 0 eV": 0.41, "0 to 0.3 eV": 0.56, "0 to 1.5 eV": 0.69}, "shares_at_the_fermi_level_percent": {"Se 4p": 38, "Ni 3d": 32, "Sb 5p": 23, "Sb 5s": 1, "the rest": 6}, "states_at_the_fermi_level_per_eV_per_atom_of_its_element": {"Ni 3d": 0.44, "Sb 5s": 0.02, "Sb 5p": 0.63, "Se 4p": 0.35}}, "ground_state": {"method": "r²SCAN+rVV10", "program": "our DFT code", "energy_above_hull_meV_per_atom": 102, "magnetic_order": "none"}, "notes_on_the_results": {"notes": ["Within 1.5 eV of the Fermi level the density of states, per eV and atom and averaged over about 0.1 eV, is highest (0.98) at the lower end of that range. Within 1.5 eV of the Fermi level it is lowest (0.22) at −0.60 eV."]}, "run_times": {"this_property": ["Our DFT code, r²SCAN+rVV10 single point with density of states (12 atoms, 6×6×6 k-mesh, 12×12×12 k-mesh for the density of states): 63 s on 16 vCPUs (Intel Xeon)."]}}